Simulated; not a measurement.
{"formula": "La3Ir5Al6", "space_group": "Pmmn", "property": "Mössbauer parameters", "of": {"nucleus": "193Ir"}, "method": {"name": "r²SCAN", "program": "dft", "known_error": "These runs use's own PAW data, which differ from the ground state's."}, "notes": ["Spin–orbit coupling is left out, which can move the gradients at and beside Ir. In our tests it moved some heavy elements' by next to nothing, and Bi's in Bi₂Se₃ by over half."], "values": {"sites": {"Ir1": {"isomer_shift_mm_per_s": 0.47, "quadrupole_splitting_mm_per_s": -2.64, "Vzz_1e21_V_per_m2": -17.1, "asymmetry": 0.08, "Vzz_axis": "along c"}, "Ir2": {"isomer_shift_mm_per_s": 1.06, "quadrupole_splitting_mm_per_s": 3.74, "Vzz_1e21_V_per_m2": 22.7, "asymmetry": 0.64, "Vzz_axis": "at 86° to its shortest bond (to Al)"}, "Ir3": {"isomer_shift_mm_per_s": 1.57, "quadrupole_splitting_mm_per_s": -3.42, "Vzz_1e21_V_per_m2": -22.1, "asymmetry": 0.04, "Vzz_axis": "at 57° to its shortest bond (to Al)"}}, "mean_isomer_shift_mm_per_s": 1.14}, "structure": {"origin_choice": 2, "cell": {"a": 4.139, "b": 12.833, "c": 9.917}, "sites": [["La", "2a", 0.25, 0.25, 0.2274], ["La", "4e", 0.25, 0.5545, 0.255], ["Ir", "2a", 0.25, 0.25, 0.6978], ["Ir", "4e", 0.25, 0.1383, 0.955], ["Ir", "4e", 0.25, 0.596, 0.6294], ["Al", "2b", 0.25, 0.75, 0.0761], ["Al", "2b", 0.25, 0.75, 0.4638], ["Al", "4e", 0.25, 0.0986, 0.5151], ["Al", "4e", 0.25, 0.5631, 0.9285]], "relaxed_in": "r²SCAN", "starting_structure": "a calculated one from the Alexandria database"}, "ground_state": {"method": "r²SCAN", "program": "dft", "energy_above_hull_meV_per_atom": 65, "magnetic_order": "none"}, "notes_on_the_results": {"notes": ["The parameters are for atoms at rest. Velocities are for the γ ray of 73 keV. The splitting has the sign of eQVzz, for the ground level's tabulated quadrupole moment Q of +751 mb (Stone, IAEA, INDC(NDS)-0833, 2021). A site's number counts its element's sites in the structure's order.", "By Löwdin's projections in the DFT code, Ir1's d orbitals hold 8.13 electrons, and dxy + dx²−y² − (dxz + dyz)/2 − dz² is +0.08, with z along the axis of Vzz; Ir2's d orbitals hold 8.19 electrons, and dxy + dx²−y² − (dxz + dyz)/2 − dz² is −0.07, with z along the axis of Vzz; Ir3's d orbitals hold 8.18 electrons, and dxy + dx²−y² − (dxz + dyz)/2 − dz² is +0.02, with z along the axis of Vzz. These counts move charge from anions to cations, so they compare only between sites with like neighbours, and to about 0.03 electron. A positive imbalance makes Vzz more positive, but uneven p orbitals, which aren't counted, often outweigh it.", "The isomer shift is against Ir metal, from the density at the nucleus by a straight line that is fitted to the measured shifts of 7 sites. So few sites make the known error itself unsure, and five of them are complex ions, which we calculated in salts of our own choice."]}, "run_times": {"this_property": ["r²SCAN single point with electric field gradients (28 atoms, 192 k-points): 2.7 min on 4 vCPUs (Intel Xeon).", "r²SCAN single point with electric field gradients on a coarser k-mesh as a check (28 atoms, 120 k-points): 2.0 min on 4 vCPUs (Intel Xeon).", "r²SCAN single point (28 atoms, 168 k-points): 22 s on 16 vCPUs (AMD EPYC).", "Together these used 25 vCPU-minutes."]}}